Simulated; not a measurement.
{"formula": "Ag2InAlTe4", "space_group": "I-4", "property": "surface energy and band edges", "of": {"face": "(1 1 0)", "terminations": ["AgAlTe2, with Te at 2.17 Å beneath it as cut", "Te, with AgIn at 0.09 Å beneath it as cut"]}, "method": {"name": "r²SCAN+rVV10 on a slab, with HSE06 for the band edges that are marked so", "program": "dft", "known_error": "In our tests on ten faces, ionisation energies were on average 0.4 eV off in HSE06 and 0.8 in r²SCAN, and up to 1.1 and 1.7 too low (MgO), and seven faces' affinities 0.3 and 0.4 eV off on average, and up to 0.9 and 1.2; the surface energy is untested."}, "notes": ["Those differ slightly, which adds to the error of any difference between the runs, and can by itself fail a check.", "The cut breaks 3.6 Ag–Te (2.77 to 2.79 Å), 1.8 Al–Te (2.63 Å) and 1.8 In–Te (2.80 Å) bonds per nm², for the two new faces together.", "The slab's two sides differ, so its energy and stress are their means, and any pair of numbers is in the order of the terminations.", "The slab is bare and stoichiometric. A learned potential (PET-OMat) chose its cut and starting positions, from which r²SCAN+rVV10 relaxed it, with its middle held. A reconstruction may have been missed.", "The remaining notes are on the crystal's structure and ground state.", "r²SCAN+rVV10 puts Cu's and Ag's filled d levels too high, so such a compound's gap is typically 0.6 to 1.1 eV too narrow, and can close.", "With spin–orbit coupling a gap in r²SCAN+rVV10 is usually too narrow, so it needn't be nearer the real one than the gap without."], "structure": {"cell": {"a": 6.407, "c": 12.401}, "sites": [["Ag", "2a", 0, 0, 0], ["Ag", "2c", 0, 0.5, 0.25], ["In", "2b", 0, 0, 0.5], ["Al", "2d", 0, 0.5, 0.75], ["Te", "8g", 0.2374, 0.2584, 0.8693]], "relaxed_in": "r²SCAN+rVV10", "starting_structure": "a calculated one, made by putting other elements into a structure from the Materials Project or the Crystallography Open Database and relaxing it with the learned potential PET-OMat", "slab": {"atoms": 40, "thickness_A": 22.7, "surface_cell": {"a": 7.68, "b": 7.68, "gamma": 107.7}}}, "values": {"mean_surface_energy_J_per_m2": 0.41, "ionisation_energy_eV": [5.35, 5.29], "electron_affinity_eV": [4.26, 4.2], "ionisation_energy_hse06_eV": [5.62, 5.56], "electron_affinity_hse06_eV": [4.1, 4.04], "mean_tensile_surface_stress_averaged_over_directions_N_per_m": 0.6, "outer_atoms_move_out_from_slab_middle_A": [{"Te": {"least": 0.02, "greatest": 0.52}, "Ag": -0.7, "Al": -0.64}, {"Te": 0.46}]}, "ground_state": {"method": "r²SCAN+rVV10", "program": "dft", "energy_above_hull_meV_per_atom": 0, "magnetic_order": "none"}, "notes_on_the_results": {"notes": ["The values leave out spin–orbit coupling, which takes the crystal's gap from 1.09 to 0.91 eV, and can move both band edges."]}, "run_times": {"this_property": ["The learned potential PET-OMat, first guess at the structure, which DFT may not use (8 atoms): 8 s on 4 vCPUs (AMD EPYC).", "The learned potential PET-OMat, screening and relaxations of candidate slabs, 3 runs (at most 128 atoms): from 77 s (1 face) to 7.5 min (14 faces) on 16 vCPUs (AMD EPYC), summing to 10 min.", "r²SCAN+rVV10 single point, 16 runs: from 20 s (24 atoms, 9 k-points, cell with vacuum) to 4.7 min (64 atoms, 36 k-points, cell with vacuum) on 16 vCPUs, summing to 16 min.", "r²SCAN+rVV10 single point, 7 runs: from 15 s (8 atoms, 4×4×4 k-mesh) to 47 s (16 atoms, 36 k-points) on 4 vCPUs (AMD EPYC), summing to 3.2 min.", "r²SCAN+rVV10 relaxation in a fixed cell, 6 runs (9 k-points, cell with vacuum): from 34 s to 77 s (both of those: 24 atoms, 5 steps) on 16 vCPUs, summing to 5.2 min.", "r²SCAN+rVV10 single point with band energies, 3 runs (bands at 20 k-points, cell with vacuum): from 56 s (32 atoms, 12 k-points) to 95 s (40 atoms, 9 k-points) on 16 vCPUs (AMD EPYC), summing to 3.5 min.", "r²SCAN+rVV10 single point with band energies, 2 runs (8 atoms, bands at 1 k-point): 10 s (32 k-points) and 14 s (75 k-points) on 4 vCPUs (AMD EPYC).", "HSE06 single point with band energies (8 atoms, 75 k-points, bands at 3 k-points): 21 s on 16 vCPUs (AMD EPYC 9R05).", "HSE06 single point, 3 runs (24 atoms, 4 k-points, cell with vacuum): 5.7 to 8.9 min each on 16 vCPUs (AMD EPYC), summing to 23 min.", "HSE06 single point (48 atoms, 4 k-points, cell with vacuum): 34 min on 32 vCPUs (AMD EPYC).", "r²SCAN+rVV10 relaxation in a fixed cell, 2 runs (cell with vacuum): 9.6 min (48 atoms, 4 k-points, 11 steps) and 31 min (64 atoms, 9 k-points, 7 steps) on 16 vCPUs (AMD EPYC).", "r²SCAN+rVV10 single point, 3 runs (cell with vacuum): from 66 s (48 atoms, 4 k-points) to 13 min (64 atoms, 16 k-points) on 16 vCPUs (AMD EPYC), summing to 19 min.", "r²SCAN+rVV10 single point with band energies (64 atoms, 16 k-points, bands at 14 k-points, cell with vacuum): 17 min on 16 vCPUs (AMD EPYC).", "Together these used 54 vCPU-hours.", "These runs were for 5 cuts of its faces together."]}}